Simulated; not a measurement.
{"formula": "RbCrSnSe4", "space_group": "Pm", "property": "band gap and magnetic moments under pressure", "method": {"name": "r²SCAN+rVV10, from cells of slightly less and more volume with the shape and atoms relaxed, at 0 K", "program": "dft", "known_error": "In our tests of r²SCAN on nine mostly stiff crystals without moments, the gap's dE/d ln V was on average 1.0 eV from the measured one and its dE/dP 7 meV per GPa, though a soft crystal's error per GPa can be many times that, and those tests say nothing of a magnet's slopes."}, "notes": ["The slopes leave out spin–orbit coupling, which can change them.", "The remaining notes are on the crystal's structure and ground state.", "Without a U, the gap in r²SCAN+rVV10 of a compound with moments on an open d shell can be several times too narrow.", "r²SCAN+rVV10 can choose the wrong magnetic order, or give one to a crystal that really has none."], "caution": "Some of these results are doubtful; see the notes after them.", "structure": {"cell": {"a": 6.489, "b": 3.83, "c": 8.451, "beta": 105.84}, "sites": [["Rb", "1a", 0, 0, 0], ["Cr", "1a", 0.1382, 0, 0.506], ["Sn", "1b", 0.6401, 0.5, 0.5052], ["Se", "1a", 0.5225, 0, 0.6903], ["Se", "1a", 0.7537, 0, 0.3193], ["Se", "1b", 0.0511, 0.5, 0.6801], ["Se", "1b", 0.2291, 0.5, 0.3329]], "relaxed_in": "r²SCAN+rVV10", "starting_structure": "a calculated one, made by putting other elements into a structure from the Materials Project or the Crystallography Open Database and relaxing it with the learned potential PET-OMat"}, "values": {"gap_slope_with_pressure_meV_per_GPa": -24.4, "gap_slope_with_log_volume_eV": 0.74, "least_direct_gap_slope_with_log_volume_eV": -0.63, "log_moment_slope_with_log_volume": 0.25, "hydrostatic_bulk_modulus_GPa": 30.3}, "ground_state": {"method": "r²SCAN+rVV10", "program": "dft", "energy_above_hull_meV_per_atom": 0, "band_gap_eV": 0.78, "band_gap_with_spin_orbit_eV": 0.72, "magnetic_order": "antiferromagnetic"}, "notes_on_the_results": {"notes": ["With 2% less and more volume (steps of 0.02 in ln V), and the shape and atoms relaxed, in the same magnetic order, the pressure changes by +0.64 and −0.58 GPa, which is a bulk modulus of 30.3 GPa. Each 1% of volume changes a by 0.21%, b by 0.20% and c by 0.54%, and the angles too.", "The r²SCAN+rVV10 gap changes by −15 meV when squeezed and by +14 meV when stretched, so dE/d ln V is 0.74 eV and dE/dP is −24.4 meV per GPa.", "The least direct gap changes by +13 meV when squeezed and by −13 meV when stretched, so its dE/d ln V is −0.63 eV and its dE/dP is 20.8 meV per GPa.", "The integral of the spin density's size, which is 0.54 μB per atom, changes by −0.50% when squeezed and by +0.50% when stretched, so d ln m/d ln V is 0.25.", "A slope of under 1 eV in the volume is within the method's error, so even its sign is unsure."]}, "run_times": {"this_property": ["r²SCAN+rVV10 relaxation in a fixed cell, 7 runs (14 atoms, 100 k-points, spin-polarised): from 13 s (1 step) to 1.7 min (5 steps) on 16 vCPUs, summing to 7.3 min.", "r²SCAN+rVV10 single point with band energies, 3 runs (14 atoms, 100 k-points, bands at 32 k-points, spin-polarised): 39 to 50 s each on 16 vCPUs (Intel Xeon), summing to 2.2 min.", "Together these used 2.5 vCPU-hours."]}}